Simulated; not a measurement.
{"formula": "Ti5AgSb3", "space_group": "P6_3/mcm", "property": "electric field gradients and quadrupole couplings", "method": {"name": "r²SCAN", "program": "dft", "known_error": "In our tests on 74 crystals, none a known magnet or with a U, 83 quadrupole couplings lay typically 10% from the measured ones, but small ones can be far off, and in four salts with nearly degenerate d orbitals Fe's Mössbauer splittings were mostly 1.6 to 3 times too large."}, "notes": ["The gradients are for atoms at rest. Vzz is the tensor's principal value of largest size. A coupling is the size of eQVzz/h, for the isotope's tabulated quadrupole moment Q (Stone, IAEA, INDC(NDS)-0833, 2021). A site's number counts its element's sites in the structure's order.", "Spin–orbit coupling is left out, which can move the gradients at and beside Sb. In our tests it moved some heavy elements' by next to nothing, and Bi's in Bi₂Se₃ by over half."], "caution": "Some of these results are doubtful; see the notes after them.", "values": {"sites": {"Ti1": {"Vzz_1e21_V_per_m2": -2.61, "asymmetry": 0.04, "isotope": "49Ti", "quadrupole_coupling_size_MHz": 15.6, "highest_NQR_line_MHz": 3.34}, "Ti2": {"Vzz_1e21_V_per_m2": -1.7, "asymmetry": 0.68, "isotope": "49Ti", "quadrupole_coupling_size_MHz": 10.1, "highest_NQR_line_MHz": 2.07}, "Ag": {"Vzz_1e21_V_per_m2": -7.56, "asymmetry": 0.41}, "Sb": {"Vzz_1e21_V_per_m2": 4.11, "asymmetry": 0.24, "Vzz_axis": "along c", "isotope": "121Sb", "quadrupole_coupling_size_MHz": 53.9, "highest_NQR_line_MHz": 16.0}}}, "structure": {"cell": {"a": 8.253, "c": 5.588}, "sites": [["Ti", "4d", "1/3", "2/3", 0], ["Ti", "6g", 0.2863, 0, 0.25], ["Ag", "2b", 0, 0, 0], ["Sb", "6g", 0.623, 0, 0.25]], "relaxed_in": "r²SCAN", "starting_structure": "a guess, made by putting other elements into another crystal's structure, and relaxing or resizing it with learned potentials"}, "ground_state": {"method": "r²SCAN", "program": "dft", "energy_above_hull_meV_per_atom": 24, "magnetic_order": "ferrimagnetic", "kind_of_order_is_decided_in_this_method": false}, "notes_on_the_results": {"notes": ["By Löwdin's projections, Sb's p orbital along the axis of Vzz holds 1.26 electrons, and the two across it 1.30 each on average. These counts move charge from anions to cations, so they compare only between sites with like neighbours, and to about 0.03 electron. In our tests an imbalance of under 0.2 electron followed the gradient poorly.", "At Ti1, Ti2 and Ag, a coarser mesh of k-points may change the gradient by up to a quarter, or by 0.04 × 10²¹ V/m² where it is small.", "The gradients are those of the magnetic state, whose order, uneven filling of the orbitals or slight distortion can give a site a gradient or an asymmetry that the structure's symmetry forbids. Where it makes a site's atoms differ, the largest is given. Vzz runs from +3.62 to +4.11 at Sb and from −1.70 to −1.51 at Ti2. An NQR line leaves out the hyperfine field of that order, which would split it.", "The remaining notes are on the crystal's structure and ground state.", "The magnetic order is undecided, since the lowest states are too close to rank with confidence. Only some starts reach its moments, and DFT often gives such a metal moments that the real one lacks, so this one's may not be real.", "In its magnetic order, a distortion shifts atoms by up to 0.01 Å, which is averaged out in the structure that is given."]}, "run_times": {"this_property": ["r²SCAN single point with electric field gradients, 2 runs (18 atoms, spin-polarised): 1.7 min (288 k-points) and 2.0 min (576 k-points) on 16 vCPUs (Intel Xeon).", "r²SCAN single point (18 atoms, 288 k-points, spin-polarised): 83 s on 16 vCPUs (Intel Xeon).", "Together these used 82 vCPU-minutes."]}}